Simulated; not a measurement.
{"formula": "In6TeO12", "space_group": "R-3", "property": "elastic stiffness", "method": {"name": "r²SCAN, from the stresses under strains of about 1% with the atoms relaxed, at 0 K", "program": "dft", "known_error": "In our tests of r²SCAN on semiconductors and insulators without moments, the bulk modulus was typically 6% from the measured one (167 crystals), and the shear modulus 4%, mostly too high (57)."}, "notes": ["The constants are the independent ones, in Voigt's notation, with x along a and y in the plane of a and b.", "The first three moduli are a polycrystal's, as Hill's means of Reuss's and Voigt's bounds, and they give the sound speeds and the Debye temperature. The hydrostatic bulk modulus is a single crystal's, in the limit of zero pressure. The minimum conductivity is Cahill's estimate of what vibrations alone would carry in the same solid fully disordered, at high temperature, and isn't the crystal's.", "An elastically stable crystal can still have unstable vibrations.", "The values leave out spin–orbit coupling.", "The remaining notes are on the crystal's structure and ground state.", "The gap of an oxide of Zn, Cd, In or tetravalent Sn in r²SCAN is often half the real one."], "structure": {"cell": {"a": 9.479, "c": 9.016}, "sites": [["In", "18f", 0.0361, 0.2507, 0.6447], ["Te", "3a", 0, 0, 0], ["O", "18f", 0.0221, 0.2207, 0.3962], ["O", "18f", 0.0272, 0.1839, 0.8842]], "relaxed_in": "r²SCAN", "starting_structure": "a calculated one from the Materials Project"}, "values": {"bulk_modulus_GPa": 171, "shear_modulus_GPa": 65.8, "young_modulus_GPa": 175, "poisson_ratio": 0.33, "elastically_stable": true, "elastic_constants_GPa": {"C11": 251, "C12": 135, "C13": 124, "C33": 268, "C44": 80.5, "C14": -17.8, "C15": 13.4}, "density_g_per_cm3": 7.16, "hydrostatic_bulk_modulus_GPa": 171, "bulk_modulus_bounds_GPa": [171, 171], "shear_modulus_bounds_GPa": [62.1, 69.5], "universal_anisotropy_index": 0.6, "bulk_over_shear_modulus": 2.59, "young_moduli_along_x_y_z_GPa": [150, 150, 188], "linear_compressibilities_along_x_y_z_per_TPa": [1.99, 1.99, 1.89], "longitudinal_sound_speed_km_per_s": 6.01, "transverse_sound_speed_km_per_s": 3.03, "mean_sound_speed_km_per_s": 3.4, "debye_temperature_K": 438, "minimum_lattice_thermal_conductivity_W_per_m_K": 1.3}, "ground_state": {"method": "r²SCAN", "program": "dft", "energy_above_hull_meV_per_atom": 4, "magnetic_order": "none"}, "run_times": {"this_property": ["r²SCAN relaxation in a fixed cell for the elastic constants, 5 runs (19 atoms, 100 k-points): from 7 s (2 steps) to 26 s (5 steps) on 16 vCPUs (AMD EPYC), summing to 96 s."]}}